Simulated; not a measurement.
{"formula": "Na2ZrSi2O7", "space_group": "P-1", "property": "orbital make-up of the electronic states", "method": {"name": "r²SCAN, with Löwdin's projections of the states", "program": "our DFT code", "known_error": "In our tests on 61 crystals, our DFT code and VASP agreed within 0.05 eV on a centre and 1 point on a share nine times in ten, but another choice of orbitals often changes a share by 10 to 60% of itself, and typically moves a centre by 0.1 eV, or by 0.3 for an early metal's d and 0.7 for a metal's p."}, "notes": ["Our DFT code projects the states on free atoms' orbitals, made orthogonal by Löwdin's method, and our own script averages over energy, so counts and shares are approximate.", "A shell's centre is the mean energy of the middle 80% of its filled states, over all its element's atoms, and its marks are the means around their 10% and 90% points. Its count includes its share of the bonds, so a formally empty shell has one too.", "What a shell has below the lowest energy that is counted, as in the 2s bands of N, O and F, is left out, so its count can be short.", "Energies are from the valence-band top, and states are counted down to −12 eV. A shell may have gaps between its marks, so its centre is a mean and needn't be a level. Weight in a distant band can pull a mark far out, and the centre too.", "The shares of the highest filled and the lowest empty state are means over any states that are degenerate with them. Those within 0.3 eV can differ, since a flatter band nearby can outweigh that state.", "The rest of the states lies in shells that aren't named, such as most elements' outer s, or in no orbital, as between the atoms. At the lowest empty state it is so large that the named shells are a poor description. Most metals' empty p shells aren't projected on, so their neighbours' counts and shares take in part of that weight.", "The remaining notes are on the crystal's structure and ground state.", "The gap in r²SCAN is typically 20 to 30% too narrow, by our tests."], "structure": {"cell": {"a": 5.436, "b": 6.579, "c": 8.836, "alpha": 71.28, "beta": 87.13, "gamma": 85.51}, "sites": [["Na", "2i", 0.2426, 0.382, 0.1009], ["Na", "2i", 0.2624, 0.153, 0.5052], ["Zr", "2i", 0.2824, 0.791, 0.2714], ["Si", "2i", 0.1806, 0.5618, 0.664], ["Si", "2i", 0.2737, 0.8509, 0.8542], ["O", "2i", 0.0327, 0.0083, 0.7943], ["O", "2i", 0.1036, 0.5042, 0.3235], ["O", "2i", 0.215, 0.6156, 0.8339], ["O", "2i", 0.2084, 0.7801, 0.5137], ["O", "2i", 0.3358, 0.7812, 0.0412], ["O", "2i", 0.3817, 0.3719, 0.6607], ["O", "2i", 0.4781, 0.0691, 0.2521]], "relaxed_in": "r²SCAN", "starting_structure": "a measured one from the Crystallography Open Database"}, "values": {"filled_shells": {"Zr 4d": {"electrons_per_atom": 1.7, "centre_eV": -3.22, "lower_mark_eV": -5.3, "upper_mark_eV": -1.2}, "Si 3p": {"electrons_per_atom": 0.9, "centre_eV": -3.91, "lower_mark_eV": -5.6, "upper_mark_eV": -1.7}, "O 2p": {"electrons_per_atom": 5.1, "centre_eV": -2.27, "lower_mark_eV": -5.1, "upper_mark_eV": -0.5}}, "shares_within_0.3_eV_of_the_valence_band_top_percent": {"O 2p": 98, "Zr 4d": 1, "the rest": 1}, "shares_within_0.3_eV_of_the_conduction_band_bottom_percent": {"Zr 4d": 77, "O 2p": 10, "Si 3p": 4, "the rest": 10}, "shares_of_the_highest_filled_state_percent": {"O 2p": 99, "the rest": 1}, "shares_of_the_lowest_empty_state_percent": {"Zr 4d": 20, "O 2p": 3, "Si 3p": 2, "the rest": 76}}, "ground_state": {"method": "r²SCAN", "program": "our DFT code", "energy_above_hull_meV_per_atom": 0, "magnetic_order": "none"}, "run_times": {"this_property": ["Our DFT code, r²SCAN single point with density of states (24 atoms, 60 k-points, 630-point k-mesh for the density of states): 53 s on 16 vCPUs (AMD EPYC)."]}}